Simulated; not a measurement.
{"series": "Guests as interstitials at the Σ5 (310)[001] symmetric tilt boundary of Al3Sc (L12)", "what_changes": "the guest", "about": "These values are gathered from the members' own records, and the series may have further members that aren't given here. A pair of members is compared in the methods that have both. The methods disagree on it if two put it in opposite orders, each by more than any stated margin, and it's otherwise too close to tell if one is within that margin. Signs are counted likewise. A percentage is null where the mean size is within the margin. Agreement between methods doesn't show that they're right.", "quantities": [{"quantity": "segregation energy, in eV: the guest's lowest form at the boundary less its lowest in the bulk, so negative where it's bound", "methods_and_checks": ["r²SCAN relaxations, from a learned potential's search, with the other methods as single points on those structures, scaled to their own lattices. They're at 0 K, with one guest in a small periodic cell. A guest is kept to its named sort of site, in the bulk too, though it may prefer another. In our tests on 6 cases in conducting compounds, twice the area moved the lowest segregation energy by 0.03 eV on average (3% of the mean size, and at most 0.05 eV), and the change in the work of separation by 0.02 eV on average (2% of the mean size, and at most 0.03 eV). Harder searches on other potentials found a form over 0.05 eV lower, in the bulk or at the boundary, in 1 of 20 random cases, and on the faces in 1 of 20. The wider cells were of NiAl, RuAl and TiN, the searches were in those, ZrN and TaN, and neither had a silicide or an antisite. An added guest in a conducting compound has many forms. Too few measurements could be compared to pass or fail our segregation energies in conducting compounds. Against the only one, a loosely measured free energy in NiAl, r²SCAN bound the guest too strongly, by 438% of the measured size."], "members": [{"member": "H as an interstitial", "r²SCAN": -0.74, "PBEsol": -0.71, "RPBE": -0.67}, {"member": "B as an interstitial", "r²SCAN": -1.05, "PBEsol": -1.01, "RPBE": -0.92}, {"member": "C as an interstitial", "r²SCAN": -0.86, "PBEsol": -0.82, "RPBE": -0.75}, {"member": "N as an interstitial", "r²SCAN": -1.18, "PBEsol": -1.01, "RPBE": -1.02}, {"member": "O as an interstitial", "r²SCAN": -0.92, "PBEsol": -0.84, "RPBE": -0.8}, {"member": "F as an interstitial", "r²SCAN": -1.47, "PBEsol": -1.29, "RPBE": -1.3}], "agreement": {"margin": 0.05, "all methods": {"on_each_member's_sign": {"agree": 6, "disagree": 0}, "on_each_pair's_order": {"agree": 13, "disagree": 0, "too_close_to_tell": 2}}, "PBEsol against r²SCAN": {"on_each_member's_sign": {"agree": 6, "disagree": 0}, "on_each_pair's_order": {"agree": 13, "disagree": 0, "too_close_to_tell": 2}, "mean_difference": 0.09, "mean_absolute_difference_as_percent_of_the_mean_size": 8.7, "mean_absolute_difference_in_changes_between_members_as_percent_of_their_mean_size": 24.9}, "RPBE against r²SCAN": {"on_each_member's_sign": {"agree": 6, "disagree": 0}, "on_each_pair's_order": {"agree": 14, "disagree": 0, "too_close_to_tell": 1}, "mean_difference": 0.127, "mean_absolute_difference_as_percent_of_the_mean_size": 12.2, "mean_absolute_difference_in_changes_between_members_as_percent_of_their_mean_size": 13.9}}}, {"quantity": "change in the ideal work of separation, in eV for each guest, when the boundary is parted into two free faces, with the guest in its lowest form on or just under either face", "methods_and_checks": ["r²SCAN relaxations, from a learned potential's search, with the other methods as single points on those structures, scaled to their own lattices. They're at 0 K, with one guest in a small periodic cell. A guest is kept to its named sort of site, in the bulk too, though it may prefer another. In our tests on 6 cases in conducting compounds, twice the area moved the lowest segregation energy by 0.03 eV on average (3% of the mean size, and at most 0.05 eV), and the change in the work of separation by 0.02 eV on average (2% of the mean size, and at most 0.03 eV). Harder searches on other potentials found a form over 0.05 eV lower, in the bulk or at the boundary, in 1 of 20 random cases, and on the faces in 1 of 20. The wider cells were of NiAl, RuAl and TiN, the searches were in those, ZrN and TaN, and neither had a silicide or an antisite. An added guest in a conducting compound has many forms. Too few measurements could be compared to pass or fail our changes to cohesion in conducting compounds. r²SCAN had the right sign for 0 of 2 guests that mechanical tests find to strengthen NiAl's boundaries, or for 2 of 2 with the guest left where the cut finds it. No other compound was checked."], "members": [{"member": "H as an interstitial", "r²SCAN": -0.46, "PBEsol": -0.31, "RPBE": -0.46}, {"member": "B as an interstitial", "r²SCAN": -0.1, "PBEsol": 0.03, "RPBE": -0.04}, {"member": "C as an interstitial", "r²SCAN": -0.16, "PBEsol": -0.11, "RPBE": -0.2}, {"member": "N as an interstitial", "r²SCAN": -0.17, "PBEsol": -0.12, "RPBE": -0.38}, {"member": "O as an interstitial", "r²SCAN": -1.02, "PBEsol": -1.07, "RPBE": -1.13}, {"member": "F as an interstitial", "note": "In a form that counts on the faces, the pushed Al atom lies 6.0 Å from the guest. So they're nearly two separate defects, which may gain more by parting further than was allowed.", "r²SCAN": -1.84, "PBEsol": -1.9, "RPBE": -1.95}], "agreement": {"margin": 0.05, "all methods": {"on_each_member's_sign": {"agree": 5, "disagree": 0, "too_close_to_tell": 1}, "on_each_pair's_order": {"agree": 14, "disagree": 0, "too_close_to_tell": 1}}, "PBEsol against r²SCAN": {"on_each_member's_sign": {"agree": 5, "disagree": 0, "too_close_to_tell": 1}, "on_each_pair's_order": {"agree": 14, "disagree": 0, "too_close_to_tell": 1}, "mean_difference": 0.045, "mean_absolute_difference_as_percent_of_the_mean_size": 13.1, "mean_absolute_difference_in_changes_between_members_as_percent_of_their_mean_size": 13.7}, "RPBE against r²SCAN": {"on_each_member's_sign": {"agree": 5, "disagree": 0, "too_close_to_tell": 1}, "on_each_pair's_order": {"agree": 14, "disagree": 0, "too_close_to_tell": 1}, "mean_difference": -0.0683, "mean_absolute_difference_as_percent_of_the_mean_size": 14.1, "mean_absolute_difference_in_changes_between_members_as_percent_of_their_mean_size": 15.1}}}]}